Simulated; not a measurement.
{"formula": "Ti6GaC4", "space_group": "Cmcm", "property": "Bader charges", "method": {"name": "r²SCAN, with Bader's analysis of the density", "program": "our DFT code", "known_error": "In our tests on over 100 crystals, our DFT code's and VASP's mean charges of an element differed by 0.01 e in the median, and by about 0.3 e at most, in perchlorates, where our DFT code's match a calculation with all the electrons."}, "notes": ["Sites are numbered by element in the order of the structure's list, and are given only where an element's atoms differ by 0.05 e or more.", "A Bader charge is not an oxidation state: in a salt it's usually smaller, and in an alloy it also counts how the atoms share the space.", "Our own script averages the atoms' charges, and gives any maximum of the density on a bond between two like atoms of a non-metal or metalloid to those atoms.", "Electrons between the atoms, as in an electride, count as an atom's unless the density has a maximum there."], "structure": {"cell": {"a": 3.119, "b": 10.347, "c": 16.3}, "sites": [["Ti", "4a", 0, 0, 0], ["Ti", "4c", 0, 0.1413, 0.25], ["Ti", "8f", 0, 0.274, 0.5774], ["Ti", "8f", 0, 0.465, 0.1479], ["Ga", "4c", 0, 0.8398, 0.25], ["C", "8f", 0, 0.091, 0.1217], ["C", "8f", 0, 0.3613, 0.0402]], "relaxed_in": "r²SCAN", "starting_structure": "a calculated one from the Alexandria database"}, "values": {"mean_charges_e": {"Ti": 1.55, "Ga": -1.51, "C": -1.95}, "charges_of_unlike_sites_e": {"Ti1": 1.75, "Ti2": 1.16, "Ti3": 1.72, "Ti4": 1.47}, "mean_basin_volumes_Å3": {"Ti": 9.3, "Ga": 22.4, "C": 13.3}}, "ground_state": {"method": "r²SCAN", "program": "our DFT code", "energy_above_hull_meV_per_atom": 16, "magnetic_order": "none"}, "run_times": {"this_property": ["Our DFT code, r²SCAN single point with Bader charges (22 atoms, 441 k-points): 19 s on 16 vCPUs (AMD EPYC)."]}}